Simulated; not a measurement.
{"formula": "La4Rh3Zn", "space_group": "Pmm2", "property": "optical response and colour of a metal", "method": {"name": "r²SCAN", "program": "dft", "known_error": "In our tests on 21 metals, its reflectance near 633 nm missed the measured one by 4 percentage points in the median, but by 19 to 28 in copper, TiN and AuAl₂, and in an earlier test by 38 in VN."}, "notes": ["The spectrum is that of independent particles, without local fields or spin–orbit coupling. The free electrons' damping isn't calculated, but taken as 0.1 eV. The transitions between bands are smeared by 0.1 eV, and their lifetimes, which would smooth peaks and dips, are left out.", "A reflectance is a flat surface's at normal incidence, and the colour is that of its mirror reflection in daylight. They and ε are means over polarisations. The film is free-standing and has that mean ε, and the sunlight is AM1.5G. The sphere is far smaller than the wavelength, and a value for a range is a mean over photon energy.", "r²SCAN misplaces the f levels of La, so the transitions from or to them are unreliable.", "The lowest plasmon is taken as the first energy at which ε₁ rises through zero with an ε₂ under 2, or under 5 if that zero is sharp. The strongest peak of energy loss can lie far higher. Over 8 eV ε₁ often grazes zero, so the plasmon can be many eV wide, and another zero could have counted. Its energy hasn't been tested against measurement."], "structure": {"cell": {"a": 4.023, "b": 4.51, "c": 10.834}, "sites": [["La", "1a", 0, 0, 0], ["La", "1b", 0, 0.5, 0.2918], ["La", "1c", 0.5, 0, 0.504], ["La", "1d", 0.5, 0.5, 0.767], ["Rh", "1a", 0, 0, 0.738], ["Rh", "1b", 0, 0.5, 0.5432], ["Rh", "1c", 0.5, 0, 0.2061], ["Zn", "1d", 0.5, 0.5, 0.076]], "relaxed_in": "r²SCAN", "starting_structure": "a calculated one from the Alexandria database"}, "values": {"unscreened_plasma_energy_of_free_electrons_eV": 3.46, "least_unscreened_plasma_energy_over_polarisations_eV": 3.16, "polarisation_of_plasmon_and_onset": "along b", "lowest_plasmon_eV": 10.96, "interband_onset_eV": null, "reflectance_percent": {"450 nm": 52, "550 nm": 54, "633 nm": 55, "650 nm": 55}, "permittivity_at_633_nm": {"ε1": 0.32, "ε2": 22}, "interband_ε2": {"0.5 eV": 73, "0.75 eV": 44, "1 eV": 26, "1.25 eV": 25, "1.5 eV": 24, "2 eV": 21, "3 eV": 15, "5 eV": 7.1}, "colour_CIELAB": {"L*": 78, "a*": 0, "b*": 2, "C*": 2}, "sunlight_absorbed_by_an_opaque_piece_percent": 42, "daylight_through_a_10_nm_film_percent": 22, "width_of_hyperbolic_range_eV": 0.0, "absorption_of_a_small_sphere_in_water_um2_per_um3": {"400 to 700 nm": 14, "700 to 1350 nm": 5.4}, "mean_interband_ε2_from_800_to_2500_nm": 34}, "ground_state": {"method": "r²SCAN", "program": "dft", "energy_above_hull_meV_per_atom": 37, "magnetic_order": "none"}, "notes_on_the_results": {"notes": ["The free electrons' plasma energy is 3.46 eV (3.4 along a, 3.8 along b and 3.2 along c). The plasmon is given for light polarised along b, where the crystal conducts best. That polarisation's ε₁ first rises through zero at 2.05 eV, but with an ε₂ of 17 that is too damped to count as a plasmon. The lowest zero that is sharp, or has little loss, is the plasmon at 10.96 eV.", "For light polarised along b, the ε₂ of the transitions between bands is already over 1 at 0.3 eV, the lowest energy that is looked at, so no onset is given. A clear window, in which it stays under 1 just above the plasmon, is looked for only where the plasmon lies under 5 eV.", "At 633 nm, by axis, ε is −0.75 + 23i along a, −1.2 + 17i along b and 2.9 + 26i along c. Depending on the polarisation, it reflects 57% along a, 52% along b and 56% along c, a contrast of 4 points by the unrounded values.", "The absorption of a small sphere of it in water has no strong, clear peak between 0.5 and 5 eV, but rises to 75 μm² per μm³ by 5 eV. The sphere's plasmon needs ε₁ near −3.5 and a small ε₂.", "From 0.96 eV to 2.59 eV, ε₁ is negative for one polarisation and positive for another. But to count as hyperbolic it has to be larger in size than ε₂ in both, and no such range is 0.05 eV wide. Within that stretch it comes nearest at 1.33 eV, where ε is 2.1 + 28i along a, −7.3 + 20i along b and 9.2 + 26i along c."]}, "run_times": {"this_property": ["r²SCAN single point with independent-particle optics (8 atoms, 288 k-points, 144-point k-mesh for the optics, 175 bands, k·p interpolation between the k-points): 2.9 min on 4 vCPUs (AMD EPYC)."]}}